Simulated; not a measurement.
{"formula": "LiSrPdP2", "space_group": "I-4m2", "property": "orbital make-up of the electronic states", "method": {"name": "r²SCAN, with Löwdin's projections of the states", "program": "our DFT code", "known_error": "In our tests on 61 crystals, our DFT code and VASP agreed within 0.05 eV on a centre and 1 point on a share nine times in ten, but another choice of orbitals often changes a share by 10 to 60% of itself, and typically moves a centre by 0.1 eV, or by 0.3 for an early metal's d and 0.7 for a metal's p."}, "notes": ["Our DFT code projects the states on free atoms' orbitals, made orthogonal by Löwdin's method, and our own script averages over energy, so counts and shares are approximate.", "A shell's centre is the mean energy of the middle 80% of its filled states, over all its element's atoms, and its marks are the means around their 10% and 90% points. Its count includes its share of the bonds, so a formally empty shell has one too.", "Energies are from the Fermi level, and states are counted down to −12 eV, or −17 for P 3p. A shell may have gaps between its marks, so its centre is a mean and needn't be a level. Weight in a distant band can pull a mark far out, and the centre too.", "Densities of states are of both spins, and are converged to about 5%, except beside narrow peaks and in dips. Those at the Fermi level are averaged over about 0.1 eV, so beside a steep edge they take in its tail.", "The rest of the states lies in shells that aren't named, such as most elements' outer s, or in no orbital, as between the atoms. Most metals' empty p shells aren't projected on, so their neighbours' counts and shares take in part of that weight.", "The empty d shell of Sr is projected on for the shares, and not for the counts.", "The d shell of Sr is wide enough to take in part of the neighbours' states, so its weight at the Fermi level can be too high."], "values": {"filled_shells": {"Pd 4d": {"electrons_per_atom": 9.3, "centre_eV": -3.28, "lower_mark_eV": -4.9, "upper_mark_eV": -1.5}, "P 3p": {"electrons_per_atom": 4.1, "centre_eV": -3.51, "lower_mark_eV": -6.1, "upper_mark_eV": -0.9}}, "states_at_the_fermi_level_per_eV_per_atom": 0.23, "mean_states_per_eV_per_atom_in_ranges_from_the_fermi_level": {"−1.5 to 0 eV": 0.38, "−0.3 to 0 eV": 0.25, "0 to 0.3 eV": 0.22, "0 to 1.5 eV": 0.17}, "shares_at_the_fermi_level_percent": {"P 3p": 55, "Pd 4d": 23, "Sr 4d": 13, "the rest": 10}, "states_at_the_fermi_level_per_eV_per_atom_of_its_element": {"Sr 4d": 0.14, "Pd 4d": 0.26, "P 3p": 0.31}}, "structure": {"cell": {"a": 4.179, "c": 10.057}, "sites": [["Li", "2a", 0, 0, 0], ["Sr", "2c", 0, 0.5, 0.25], ["Pd", "2b", 0, 0, 0.5], ["P", "4f", 0, 0.5, 0.6381]], "relaxed_in": "r²SCAN", "starting_structure": "a calculated one from the Open Quantum Materials Database"}, "ground_state": {"method": "r²SCAN", "program": "our DFT code", "energy_above_hull_meV_per_atom": 0, "magnetic_order": "none"}, "notes_on_the_results": {"notes": ["Within 1.5 eV of the Fermi level the density of states, per eV and atom and averaged over about 0.1 eV, is highest (0.50) at −1.35 eV. Within 1.5 eV of the Fermi level it is lowest (0.091) at +1.05 eV."]}, "run_times": {"this_property": ["Our DFT code, r²SCAN single point with density of states, 2 runs (5 atoms, 9×9×9 k-mesh, 17×17×17 k-mesh for the density of states): 65 to 66 s each on 4 vCPUs (Intel Xeon).", "Of these, the runs added for the analysis of the shells (methods run: r²SCAN) used 4.3 vCPU-minutes.", "Of these, the runs added for the analysis of the Fermi level (methods run: r²SCAN) used 4.4 vCPU-minutes.", "A calculation may also rest on runs that weren't added for it."]}}